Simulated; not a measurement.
{"formula": "Pd6Cu2Ag", "space_group": "P-6m2", "property": "orbital make-up of the electronic states", "method": {"name": "r²SCAN, with Löwdin's projections of the states", "program": "our DFT code", "known_error": "In our tests on 61 crystals, our DFT code and VASP agreed within 0.05 eV on a centre and 1 point on a share nine times in ten, but another choice of orbitals often changes a share by 10 to 60% of itself, and typically moves a centre by 0.1 eV, or by 0.3 for an early metal's d and 0.7 for a metal's p."}, "notes": ["Our DFT code projects the states on free atoms' orbitals, made orthogonal by Löwdin's method, and our own script averages over energy, so counts and shares are approximate.", "A shell's centre is the mean energy of the middle 80% of its filled states, over all its element's atoms, and its marks are the means around their 10% and 90% points. Its count includes its share of the bonds, so a formally empty shell has one too.", "Energies are from the Fermi level, and states are counted down to −12 eV. A shell may have gaps between its marks, so its centre is a mean and needn't be a level. Weight in a distant band can pull a mark far out, and the centre too.", "Densities of states are of both spins, and are converged to about 5%, except beside narrow peaks and in dips. Those at the Fermi level are averaged over about 0.1 eV, so beside a steep edge they take in its tail.", "The rest of the states lies in shells that aren't named, such as most elements' outer s, or in no orbital, as between the atoms. Most metals' empty p shells aren't projected on, so their neighbours' counts and shares take in part of that weight."], "values": {"filled_shells": {"Pd 4d": {"electrons_per_atom": 9.4, "centre_eV": -2.45, "lower_mark_eV": -4.5, "upper_mark_eV": -0.5}, "Cu 3d": {"electrons_per_atom": 9.8, "centre_eV": -2.09, "lower_mark_eV": -3.7, "upper_mark_eV": -0.8}, "Ag 4d": {"electrons_per_atom": 9.9, "centre_eV": -4.46, "lower_mark_eV": -5.9, "upper_mark_eV": -2.4}}, "states_at_the_fermi_level_per_eV_per_atom": 1.02, "mean_states_per_eV_per_atom_in_ranges_from_the_fermi_level": {"−1.5 to 0 eV": 1.81, "−0.3 to 0 eV": 1.11, "0 to 0.3 eV": 0.66, "0 to 1.5 eV": 0.34}, "shares_at_the_fermi_level_percent": {"Pd 4d": 82, "Cu 3d": 8, "Ag 4d": 1, "the rest": 9}, "states_at_the_fermi_level_per_eV_per_atom_of_its_element": {"Pd 4d": 1.26, "Cu 3d": 0.37, "Ag 4d": 0.058}}, "structure": {"cell": {"a": 2.732, "c": 20.412}, "sites": [["Pd", "2g", 0, 0, 0.2312], ["Pd", "2g", 0, 0, 0.4352], ["Pd", "2h", "1/3", "2/3", 0.1166], ["Cu", "2h", "1/3", "2/3", 0.3333], ["Ag", "1a", 0, 0, 0]], "relaxed_in": "r²SCAN", "starting_structure": "a calculated one from the Alexandria database"}, "ground_state": {"method": "r²SCAN", "program": "our DFT code", "energy_above_hull_meV_per_atom": 74, "magnetic_order": "none"}, "notes_on_the_results": {"notes": ["Within 1.5 eV of the Fermi level the density of states, per eV and atom and averaged over about 0.1 eV, is highest (2.28) at −0.90 eV. Within 1.5 eV of the Fermi level it is lowest (0.26) at +0.80 eV."]}, "run_times": {"this_property": ["Our DFT code, r²SCAN single point with density of states (9 atoms, 675 k-points, 3,136-point k-mesh for the density of states): 55 s on 16 vCPUs (Intel Xeon)."]}}